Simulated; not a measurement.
{"formula": "Pt2FeGa", "space_group": "I4/mmm", "property": "magnetic moments under pressure", "method": {"name": "r²SCAN, from cells of slightly less and more volume with the shape and atoms relaxed, at 0 K", "program": "dft", "known_error": "In our tests of r²SCAN on three strongly magnetic metals, the net moment's fall with pressure was within 12% of the measured one in two of them, but three times too small in YFe₂, and in 29 crystals whose d ln m/d ln V was 1 or more, another meta-GGA found no magnetic order in half, and typically differed by a factor of two in the rest."}, "notes": ["The values leave out spin–orbit coupling.", "The remaining notes are on the crystal's structure and ground state.", "r²SCAN puts the magnetic metals Cr, Fe and Co too low in energy beside many of their compounds, so one that has been made can seem unstable, most of all where that element is among its competing phases.", "r²SCAN can give a metal moments that are too large, or that the real one lacks, and can choose the wrong order."], "values": {"log_moment_slope_with_log_volume": 0.35, "hydrostatic_bulk_modulus_GPa": 209}, "structure": {"cell": {"a": 3.926, "c": 7.395}, "sites": [["Pt", "4d", 0, 0.5, 0.25], ["Fe", "2a", 0, 0, 0], ["Ga", "2b", 0, 0, 0.5]], "relaxed_in": "r²SCAN", "starting_structure": "a calculated one from the Alexandria database"}, "ground_state": {"method": "r²SCAN", "program": "dft", "energy_above_hull_meV_per_atom": 56, "magnetic_order": "ferromagnetic"}, "notes_on_the_results": {"notes": ["With 2% less and more volume (steps of 0.02 in ln V), and the shape and atoms relaxed, in the same magnetic order, the pressure changes by +4.39 and −3.97 GPa, which is a bulk modulus of 209 GPa. Each 1% of volume changes a by 0.32% and c by 0.37%.", "The integral of the spin density's size, which is 0.97 μB per atom, changes by −0.71% when squeezed and by +0.68% when stretched, so d ln m/d ln V is 0.35. The net moment changes by −0.020 and +0.019 μB per formula unit."]}, "run_times": {"this_property": ["r²SCAN relaxation in a fixed cell, 5 runs (4 atoms, 3,888 k-points, spin-polarised, 1 step): 8 to 14 s each on 16 vCPUs (AMD EPYC), summing to 52 s."]}}